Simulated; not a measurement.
{"formula": "RbGdCuSe3", "space_group": "Cmcm", "property": "orbital make-up of the electronic states", "method": {"name": "r²SCAN+rVV10, with Löwdin's projections of the states", "program": "our DFT code", "known_error": "In our tests on 61 crystals, our DFT code and VASP agreed within 0.05 eV on a centre and 1 point on a share nine times in ten, but another choice of orbitals often changes a share by 10 to 60% of itself, and typically moves a centre by 0.1 eV, or by 0.3 for an early metal's d and 0.7 for a metal's p."}, "notes": ["Our DFT code projects the states on free atoms' orbitals, made orthogonal by Löwdin's method, and our own script averages over energy, so counts and shares are approximate.", "A shell's centre is the mean energy of the middle 80% of its filled states, over all its element's atoms, and its marks are the means around their 10% and 90% points. Its count includes its share of the bonds, so a formally empty shell has one too.", "r²SCAN puts Gd's filled 4f states about 3 eV too high, and its empty ones too low.", "Energies are from the Fermi level, and states are counted down to −12 eV, or −17 for Rb 4p, Gd 5d and Se 4p. A shell may have gaps between its marks, so its centre is a mean and needn't be a level. Weight in a distant band can pull a mark far out, and the centre too.", "Densities of states are of both spins, and are converged to about 5%, except beside narrow peaks and in dips. Those at the Fermi level are averaged over about 0.1 eV, so beside a steep edge they take in its tail.", "The empty d shell of Rb isn't projected on, though those of Ca, Sr and Ba are. So the other atoms' figures take in part of that weight, and can read up to about a fifth higher than they would beside one of those three.", "The rest of the states lies in shells that aren't named, such as most elements' outer s, or in no orbital, as between the atoms. Most metals' empty p shells aren't projected on, so their neighbours' counts and shares take in part of that weight.", "The d shell of Gd is wide enough to take in part of the neighbours' states, so its weight in the filled states and at the Fermi level can be too high.", "These states are calculated without spin–orbit coupling, which would split Gd 4f, Rb 4p and Se 4p."], "caution": "The crystal's structure or ground state is in some doubt; see the notes after the results.", "values": {"filled_shells": {"Rb 4p": {"electrons_per_atom": 6.0, "centre_eV": -10.44, "lower_mark_eV": -10.6, "upper_mark_eV": -10.3}, "Gd 5d": {"electrons_per_atom": 2.0, "centre_eV": null, "lower_mark_eV": null, "upper_mark_eV": -0.8}, "Gd 4f": {"electrons_per_atom": 7.1, "centre_eV": -4.32, "lower_mark_eV": -4.4, "upper_mark_eV": -4.2}, "Cu 3d": {"electrons_per_atom": 9.6, "centre_eV": -2.25, "lower_mark_eV": -3.3, "upper_mark_eV": -0.7}, "Se 4p": {"electrons_per_atom": 4.8, "centre_eV": -1.99, "lower_mark_eV": -3.7, "upper_mark_eV": -0.4}}, "states_at_the_fermi_level_per_eV_per_atom": 0.57, "mean_states_per_eV_per_atom_in_ranges_from_the_fermi_level": {"−1.5 to 0 eV": 0.97, "−0.3 to 0 eV": 0.84, "0 to 0.3 eV": 0.46, "0 to 1.5 eV": 0.11}, "shares_at_the_fermi_level_percent": {"Se 4p": 67, "Cu 3d": 26, "Gd 5d": 3, "Gd 4f": 1, "the rest": 3}, "states_at_the_fermi_level_per_eV_per_atom_of_its_element": {"Gd 5d": 0.11, "Gd 4f": 0.041, "Cu 3d": 0.9, "Se 4p": 0.76}}, "structure": {"cell": {"a": 4.089, "b": 14.672, "c": 10.942}, "sites": [["Rb", "4c", 0, 0.2596, 0.25], ["Gd", "4a", 0, 0, 0], ["Cu", "4c", 0, 0.542, 0.25], ["Se", "4c", 0, 0.9482, 0.25], ["Se", "8f", 0, 0.3715, 0.5626]], "relaxed_in": "r²SCAN+rVV10", "starting_structure": "a calculated one from the Alexandria database"}, "ground_state": {"method": "r²SCAN+rVV10", "program": "our DFT code", "energy_above_hull_meV_per_atom": 48, "magnetic_order": "antiferromagnetic"}, "notes_on_the_results": {"notes": ["Part of Gd 5d lies far down, among the s bands, which pull its lower mark down to −11.5 eV, and can pull its centre too, which comes out at −3.11 eV, so neither is given as a value.", "Within 1.5 eV of the Fermi level the density of states, per eV and atom and averaged over about 0.1 eV, is highest (1.12) at −0.40 eV. Within 1.5 eV of the Fermi level it is lowest (0.000) at the upper end of that range.", "The remaining notes are on the crystal's structure and ground state.", "r²SCAN+rVV10 can choose the wrong magnetic order in a metal."]}, "run_times": {"this_property": ["Our DFT code, r²SCAN+rVV10 single point with density of states (24 atoms, 108 k-points, 480-point k-mesh for the density of states, spin-polarised): 5.8 min on 16 vCPUs (Intel Xeon)."]}}